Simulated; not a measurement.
{"material": "amorphous Co₈₁Sc₁₂B₇", "nominal_atomic_percent": {"B": 7.0, "Co": 81.0, "Sc": 12.0}, "how_its_cells_were_made": "The learned potential PET-OMat-S 1.0 cooled 4 melts of about 100 atoms (starting temperature 2700 to 3100 K) at 74 to 84 K/ps, with its pressure corrected to DFT's, to 45% of their starting temperature, and then to 300 K in a few ps. VASP, in r²SCAN at one k-point, with collinear spin from a ferromagnetic start, then relaxed each glass's atoms and volume at 0 K. So fast a quench leaves more disorder than a real glass has, and the composition may really crystallise or unmix.", "cell": "Number 1 of 4. One cell's values scatter about the glass's.", "atoms_in_the_cell": {"B": 7, "Co": 81, "Sc": 12}, "structure": {"method": "A learned potential's quench, relaxed in r²SCAN by VASP.", "cubic_cell_side_angstrom": 10.56, "positions_angstrom": {"B": [[8.84, 5.09, 1.85], [8.04, 1.1, 8.07], [3.47, 5.39, 10.42], [1.8, 4.58, 6.59], [5.59, 8.44, 10.32], [7.32, 2.72, 7.53], [6.88, 9.75, 3.6]], "Co": [[4.06, 2.87, 4.52], [3.05, 0.72, 4.15], [8.69, 10.43, 9.66], [4.6, 10.06, 0.88], [5.57, 2.9, 6.4], [6.04, 2.98, 2.83], [6.53, 0.01, 10.3], [7.96, 6.31, 8.52], [10.31, 6.78, 1.9], [8.13, 9.76, 5.21], [2.53, 10.26, 8.6], [0.63, 3.53, 7.78], [7.08, 0.94, 6.24], [6.75, 8.99, 1.63], [7.68, 2.29, 9.66], [8.98, 4.01, 8.81], [2.76, 9.14, 2.22], [4.05, 1.17, 9.63], [2.72, 5.5, 8.35], [8.09, 1.49, 1.29], [9.54, 3.26, 0.67], [3.35, 8.25, 7.45], [7.77, 3.01, 5.28], [10.14, 8.6, 5.49], [3.35, 3.36, 10.25], [1.99, 2.66, 5.79], [0.4, 8.75, 3.08], [5.7, 2.22, 0.36], [5.49, 1.05, 4.49], [0.38, 9.99, 9.35], [9.46, 10.46, 7.24], [1.27, 2.59, 1.13], [10.1, 7.43, 10.09], [1.67, 1.86, 9.46], [2.06, 6.73, 3.02], [4.18, 6.99, 9.43], [8.72, 8.23, 3.47], [6.45, 7.63, 3.76], [2.11, 6.86, 0.58], [7.19, 9.69, 7.89], [1.04, 9.23, 7.12], [7.27, 3.97, 0.74], [0.2, 6.67, 4.43], [7.97, 7.04, 1.62], [9.36, 8.38, 8.17], [3.02, 3.13, 7.94], [7.77, 1.28, 3.82], [4.21, 4.79, 3.26], [1.26, 0.4, 2.62], [0.94, 8.87, 0.79], [8.64, 5.85, 3.77], [9.23, 9.1, 1.02], [6.11, 7.57, 8.28], [8.28, 3.55, 3.01], [2.21, 6.55, 6.01], [1.02, 1.14, 7.34], [3.17, 8.8, 10.31], [8.81, 5.63, 10.48], [6.59, 5.4, 2.44], [1.64, 2.71, 3.48], [9.97, 1.82, 9.15], [4.93, 4.43, 1.05], [10.34, 0.75, 0.71], [4.76, 9.62, 3.32], [6.19, 0.66, 2.19], [4.76, 6.5, 6.82], [2.15, 4.82, 4.39], [3.8, 4.53, 6.15], [4.92, 9.6, 8.74], [4.28, 6.9, 4.55], [6.33, 6.32, 10.56], [10.02, 2.11, 2.75], [2.21, 0.29, 0.48], [9.22, 10.43, 2.85], [2.55, 4.7, 1.71], [7.68, 8.25, 9.98], [9.28, 2.33, 6.95], [7.86, 4.65, 6.89], [1.55, 7.7, 8.91], [0.23, 4.57, 2.5], [5.95, 1.31, 8.32]], "Sc": [[10.23, 4.02, 5.1], [10.52, 6.17, 7.37], [7.92, 7.27, 6.07], [0.87, 4.75, 10.14], [5.49, 9.08, 5.84], [3.71, 1.92, 1.99], [3.78, 0.88, 6.73], [6.17, 5.03, 4.93], [5.6, 4.35, 8.75], [0.02, 0.74, 4.98], [2.37, 8.89, 4.86], [4.55, 7.18, 1.76]]}}, "density": {"method": "The volume that VASP's r²SCAN gave after the learned potential's quench.", "known_error": "Against 31 measured amorphous metals it was 3% high on average, and its root-mean-square error in a change was 9%.", "g_per_cm3": 7.6}}